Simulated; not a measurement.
{"material": "amorphous SiO₂/largely crystalline HfO₂ with an oxide layer of Ho, at 10.9×10¹⁴ cations/cm²", "family": "thinner and thicker dipole layers between amorphous silica and largely crystalline hafnia", "design": {"dopant": "Ho", "codopant": null, "share": 50, "cations": 12}, "added_cations_1e14_per_cm2": {"Ho": 10.88}, "method": "Learned potentials made this structure. NEP89 quenched the two films, and PET-MAD relaxed them, and then, with every mass set to 25 u, melted the middle of the stack at 5000 K, held it at 3200 K for 4.5 ps, cooled it to 1400 K in 9 ps and then to 100 K, and relaxed it. r²SCAN in our DFT code at 500 eV (PAW, Γ point, dipole correction) then relaxed it for up to 12 steps, towards 0.12 eV/Å. Atoms tagged 0 stayed where the potentials put them, and those tagged 2 moved as one body. The undoped stacks' and crystalline oxides' values were calculated beforehand in our DFT code, with the same PAW files. A threshold shift is the vacuum step of a blank, which is the same stack with a layer of HfO₂, less this stack's. The learned potential is poor for open 4f shells, so it melted Y in place of Ho, and only the DFT relaxation tells the two apart. There Ho is trivalent, with its 4f electrons held in the core, so their levels are left out of the gap. The blank's layer has as many cations as this one. What HSE06 adds to the blank is taken from a blank with eight. No cell was tested for whether bonds still join the silica to the hafnia.", "check_against_measurements": "At this dose the method failed its check. With La, Al and Y, mean shifts from the blank were 0.37 V off, where predicting no shift gives 0.29, though the three came out in the measured order. From the stack with no layer, which wasn't the check's zero, they were 0.20 V off. The measured values were interpolated or scaled from other doses, and the other elements and quantities are unchecked at this one. No measured shift was compared for Ho.", "limits": "There is no silicon channel, gate metal or fixed charge, and the layer was put at the interface by hand. The potentials have no explicit long-range electrostatics. PET-MAD's energies favour large dipoles more than r²SCAN's do, so it probably exaggerates differences between layers. The slab's free faces can set its gap. The melt's height is fixed by an assumed volume for each oxide, which the added thickness mostly repeats.", "note": "This is one small glass. Its step scatters from glass to glass by 0.6 to 1.2 V, depending on the layer, so only the mean of many is a prediction. A state's shares are as our DFT code divides it among the atoms, and another division would give other shares.", "caution": "Some of these results are doubtful; see the notes after them.", "zero_of_the_shifts": "The blank only adds HfO₂ to HfO₂, which should shift nothing, yet its vacuum step lies 0.41 ± 0.05 V from that of the stack with no layer, for an unknown cause. So the zero of these shifts is unsure by about that much, and those from the blank were mostly more negative than the measured ones.", "threshold_shift_of_all_cells_V": {"mean": -0.715, "standard_error": 0.075, "cells": 128, "mean_from_the_stack_with_no_layer": -0.305}, "r2SCAN": {"vacuum_step_hafnia_less_silica_eV": -0.726, "slab_gap_eV": 4.3, "highest_filled_state_shares": {"O": 0.93, "Si": 0.0, "Hf": 0.02, "Ho": 0.04}, "lowest_empty_state_shares": {"O": 0.69, "Si": 0.19, "Hf": 0.02, "Ho": 0.11}, "threshold_shift_V": -0.931, "largest_force_left_eV_per_angstrom": 0.076, "dopants": {"Ho": {"effective_coordination_number": 5.15, "oxygen_bond_angstrom": 2.225, "share_of_its_oxygens_on_Si": 0.33, "share_of_its_oxygens_on_Hf": 0.62}}, "Si_O_Si_bridges": 40, "oxygens_on_one_Si": 15, "O_O_bonds": 0}, "structure_from_the_learned_potentials": {"cell_angstrom": [10.5, 10.5, 31.0], "elements": "O O O O O O O O Si O Si O O O Si O Si O O Si O Si O O Si Si Si O O O Si O O O Si O Si O O O Si O O O O O O O O Si Si Si Si O Si O O O O Si O O Si O Si O Si O O O Si Si Hf O O Hf Hf O O O O Hf O O O O O Hf O Hf O O O O Hf O O Hf O Hf O Hf O O O O O O Hf O O O O Hf Hf Hf O Hf O O Hf O O O Hf O Hf O O O Hf Hf O O Hf O Hf O O O Hf O Hf O O O O O O Ho O O O O Ho O Ho Ho Ho Ho O O Ho O Ho Ho Ho O O Ho O O Ho O", "tags": "001010101101101100101000000111100101010101101000101000101111001110101011212122221212212111121121211212122211222212112122112122122122112111121211111111111111111111111111111111", "positions_angstrom": [[5.346, 7.885, 5.798], [6.791, 5.822, 6.199], [6.606, 8.263, 9.95], [0.037, 2.566, 7.014], [8.418, 7.326, 11.808], [3.437, 4.273, 8.433], [8.646, 6.221, 14.922], [1.665, 0.792, 6.046], [3.39, 8.839, 11.399], [5.714, 2.622, 7.747], [1.586, 2.216, 6.808], [7.286, 4.976, 10.227], [9.935, 9.344, 10.327], [2.336, 8.826, 7.544], [6.739, 1.937, 8.629], [1.688, 3.438, 10.203], [7.77, 0.373, 6.647], [4.191, 5.452, 6.174], [5.482, 3.972, 11.736], [1.474, 7.513, 8.021], [5.718, 1.49, 12.467], [8.383, 5.905, 6.468], [7.542, 0.557, 8.242], [5.347, 9.317, 7.994], [9.937, 8.491, 6.258], [5.214, 8.133, 9.109], [2.143, 9.734, 6.183], [0.14, 3.493, 12.399], [3.956, 8.081, 10.074], [4.412, 10.084, 11.598], [0.414, 2.044, 13.374], [5.153, 6.782, 8.194], [8.458, 3.424, 8.333], [6.718, 5.862, 19.663], [2.932, 2.97, 9.248], [9.87, 2.027, 10.311], [5.375, 6.476, 6.596], [5.958, 6.661, 11.872], [8.534, 5.994, 8.093], [0.21, 2.539, 14.939], [9.028, 3.075, 6.835], [3.322, 7.977, 12.734], [9.834, 4.698, 10.214], [8.937, 9.77, 6.347], [0.498, 7.62, 12.09], [9.098, 7.178, 5.721], [3.725, 9.862, 5.742], [1.899, 6.135, 7.241], [6.734, 1.98, 10.257], [8.52, 4.809, 9.203], [6.999, 7.913, 11.485], [2.922, 4.879, 7.002], [5.168, 9.394, 6.366], [10.449, 7.977, 7.712], [5.547, 10.355, 12.71], [0.84, 8.941, 5.479], [6.876, 9.447, 12.223], [7.632, 4.885, 12.923], [5.146, 10.091, 14.22], [0.17, 3.321, 10.728], [6.382, 10.398, 5.933], [2.355, 1.893, 8.194], [0.703, 8.459, 10.711], [4.08, 2.351, 10.258], [5.402, 2.448, 11.177], [8.192, 1.866, 6.138], [7.943, 3.198, 16.853], [2.261, 3.598, 6.21], [1.34, 7.376, 9.63], [8.988, 4.465, 5.983], [7.425, 5.253, 14.55], [6.566, 5.168, 11.677], [3.989, 2.367, 25.096], [9.603, 6.336, 18.816], [2.7, 4.12, 25.466], [5.624, 7.718, 19.175], [1.323, 4.119, 23.996], [0.201, 9.37, 23.7], [7.981, 5.862, 23.505], [7.975, 9.364, 23.505], [6.79, 0.628, 21.865], [3.986, 9.367, 25.097], [4.207, 6.176, 19.65], [5.454, 5.868, 23.698], [5.14, 7.617, 25.517], [6.828, 4.203, 21.872], [2.727, 9.368, 23.513], [2.834, 6.061, 18.036], [0.591, 0.724, 17.737], [7.903, 2.47, 21.356], [9.746, 9.279, 19.575], [7.945, 7.616, 25.458], [6.429, 2.32, 19.985], [4.057, 7.897, 17.816], [1.322, 7.62, 23.998], [6.549, 3.573, 17.643], [2.694, 0.618, 25.468], [5.365, 0.467, 20.364], [1.745, 7.706, 21.686], [3.991, 5.867, 25.094], [6.792, 7.539, 21.78], [6.574, 4.119, 23.991], [4.012, 0.667, 21.875], [10.386, 7.62, 25.521], [5.142, 4.118, 25.518], [2.697, 7.62, 25.469], [6.671, 9.49, 19.575], [1.643, 3.984, 21.949], [9.234, 9.367, 25.089], [2.731, 5.871, 23.512], [0.204, 2.37, 23.7], [5.45, 9.37, 23.701], [1.465, 5.7, 19.751], [9.236, 2.368, 25.09], [0.342, 0.551, 19.804], [9.971, 0.529, 16.062], [5.137, 0.619, 25.521], [2.752, 2.353, 21.318], [7.944, 0.62, 25.454], [10.384, 0.618, 25.518], [0.417, 7.631, 19.876], [3.772, 1.542, 19.573], [7.947, 4.121, 25.467], [3.405, 0.607, 16.9], [6.567, 0.619, 23.989], [7.978, 2.376, 23.506], [5.537, 4.155, 19.552], [0.206, 5.87, 23.705], [10.388, 4.117, 25.52], [1.421, 0.61, 21.693], [1.321, 0.619, 23.996], [9.236, 5.866, 25.092], [4.152, 3.81, 21.005], [9.213, 1.048, 20.816], [6.57, 7.619, 23.988], [9.452, 7.282, 21.287], [10.41, 4.463, 19.036], [4.416, 9.041, 20.406], [6.604, 7.549, 17.349], [2.729, 2.365, 23.514], [7.954, 5.924, 21.325], [5.451, 2.37, 23.7], [2.801, 9.507, 21.428], [1.321, 7.431, 17.879], [4.085, 4.113, 18.119], [3.498, 5.814, 16.094], [3.316, 2.939, 15.518], [5.95, 5.833, 14.832], [9.188, 3.983, 17.511], [2.654, 2.341, 17.878], [1.938, 1.632, 13.163], [1.434, 4.415, 17.478], [0.874, 6.071, 14.278], [3.115, 8.693, 15.424], [3.172, 0.691, 14.761], [1.943, 9.482, 11.045], [4.999, 4.146, 16.069], [1.578, 4.332, 15.323], [2.921, 5.645, 21.382], [9.828, 5.927, 12.713], [9.742, 0.967, 13.043], [9.265, 9.244, 16.325], [8.851, 0.39, 11.168], [1.198, 2.516, 19.686], [4.932, 7.714, 15.729], [8.73, 7.326, 16.987], [8.186, 9.317, 21.196], [9.094, 4.06, 20.581], [8.345, 1.672, 16.588], [1.598, 8.125, 14.004], [7.452, 3.826, 15.351], [1.108, 10.188, 15.168], [2.221, 9.378, 17.311], [1.748, 9.476, 19.666]]}, "structure_after_r2SCAN": {"cell_angstrom": [10.5, 10.5, 31.0], "elements": "O O O O O O O O Si O Si O O O Si O Si O O Si O Si O O Si Si Si O O O Si O O O Si O Si O O O Si O O O O O O O O Si Si Si Si O Si O O O O Si O O Si O Si O Si O O O Si Si Hf O O Hf Hf O O O O Hf O O O O O Hf O Hf O O O O Hf O O Hf O Hf O Hf O O O O O O Hf O O O O Hf Hf Hf O Hf O O Hf O O O Hf O Hf O O O Hf Hf O O Hf O Hf O O O Hf O Hf O O O O O O Ho O O O O Ho O Ho Ho Ho Ho O O Ho O Ho Ho Ho O O Ho O O Ho O", "tags": "001010101101101100101000000111100101010101101000101000101111001110101011212122221212212111121121211212122211222212112122112122122122112111121211111111111111111111111111111111", "positions_angstrom": [[5.346, 7.885, 5.798], [6.791, 5.822, 6.199], [6.615, 8.281, 9.912], [0.037, 2.566, 7.014], [8.42, 7.29, 11.722], [3.437, 4.273, 8.433], [8.599, 6.136, 14.768], [1.665, 0.792, 6.046], [3.384, 8.753, 11.398], [5.706, 2.604, 7.758], [1.586, 2.216, 6.808], [7.226, 4.951, 10.14], [9.956, 9.378, 10.294], [2.336, 8.826, 7.544], [6.731, 1.926, 8.642], [1.669, 3.452, 10.17], [7.77, 0.373, 6.647], [4.191, 5.452, 6.174], [5.444, 3.957, 11.699], [1.474, 7.513, 8.021], [5.651, 1.446, 12.461], [8.383, 5.905, 6.468], [7.542, 0.557, 8.242], [5.347, 9.317, 7.994], [9.937, 8.491, 6.258], [5.214, 8.133, 9.109], [2.143, 9.734, 6.183], [0.126, 3.482, 12.363], [3.944, 8.053, 10.045], [4.414, 9.99, 11.622], [0.435, 2.014, 13.282], [5.153, 6.782, 8.194], [8.458, 3.424, 8.333], [6.642, 5.763, 19.287], [2.932, 2.97, 9.248], [9.855, 2.012, 10.302], [5.375, 6.476, 6.596], [5.95, 6.661, 11.798], [8.534, 5.994, 8.093], [0.28, 2.483, 14.842], [9.028, 3.075, 6.835], [3.29, 7.828, 12.678], [9.815, 4.693, 10.218], [8.937, 9.77, 6.347], [0.446, 7.594, 12.035], [9.098, 7.178, 5.721], [3.725, 9.862, 5.742], [1.899, 6.135, 7.241], [6.717, 1.958, 10.269], [8.52, 4.809, 9.203], [7.016, 7.9, 11.431], [2.922, 4.879, 7.002], [5.168, 9.394, 6.366], [10.449, 7.977, 7.712], [5.576, 10.296, 12.692], [0.84, 8.941, 5.479], [6.92, 9.445, 12.162], [7.639, 4.833, 12.768], [5.209, 9.964, 14.189], [0.161, 3.31, 10.704], [6.382, 10.398, 5.933], [2.355, 1.893, 8.194], [0.694, 8.456, 10.694], [4.058, 2.317, 10.249], [5.372, 2.42, 11.178], [8.192, 1.866, 6.138], [7.852, 3.013, 16.602], [2.261, 3.598, 6.21], [1.336, 7.369, 9.62], [8.988, 4.465, 5.983], [7.385, 5.167, 14.391], [6.527, 5.155, 11.592], [3.825, 2.261, 24.717], [9.536, 6.21, 18.461], [2.536, 4.014, 25.087], [5.537, 7.632, 18.883], [1.159, 4.012, 23.617], [0.037, 9.263, 23.321], [7.817, 5.756, 23.127], [7.811, 9.258, 23.126], [6.663, 0.519, 21.504], [3.822, 9.261, 24.718], [4.122, 6.104, 19.371], [5.29, 5.762, 23.32], [4.976, 7.511, 25.138], [6.658, 4.108, 21.465], [2.563, 9.261, 23.135], [2.762, 5.999, 17.741], [0.494, 0.604, 17.403], [7.789, 2.369, 21.004], [9.606, 9.164, 19.194], [7.781, 7.51, 25.079], [6.313, 2.21, 19.65], [3.978, 7.799, 17.513], [1.158, 7.514, 23.619], [6.463, 3.421, 17.379], [2.53, 0.511, 25.089], [5.241, 0.396, 20.016], [1.616, 7.606, 21.318], [3.827, 5.761, 24.715], [6.648, 7.443, 21.372], [6.41, 4.012, 23.612], [3.887, 0.565, 21.517], [10.222, 7.514, 25.142], [4.978, 4.011, 25.14], [2.533, 7.514, 25.091], [6.552, 9.424, 19.251], [1.484, 3.894, 21.565], [9.07, 9.261, 24.71], [2.567, 5.765, 23.134], [0.04, 2.263, 23.321], [5.286, 9.263, 23.322], [1.387, 5.619, 19.413], [9.072, 2.262, 24.711], [0.196, 0.448, 19.439], [9.91, 0.428, 15.699], [4.973, 0.512, 25.142], [2.604, 2.268, 20.968], [7.78, 0.514, 25.075], [10.22, 0.512, 25.139], [0.306, 7.531, 19.531], [3.627, 1.489, 19.245], [7.783, 4.014, 25.088], [3.329, 0.56, 16.655], [6.403, 0.513, 23.61], [7.814, 2.27, 23.127], [5.445, 4.07, 19.284], [0.042, 5.764, 23.326], [10.224, 4.01, 25.141], [1.278, 0.517, 21.324], [1.157, 0.512, 23.617], [9.072, 5.76, 24.713], [4.005, 3.72, 20.689], [9.064, 0.932, 20.44], [6.406, 7.513, 23.609], [9.317, 7.2, 20.922], [10.345, 4.322, 18.742], [4.261, 8.946, 20.015], [6.538, 7.506, 17.053], [2.565, 2.259, 23.135], [7.844, 5.822, 20.959], [5.287, 2.263, 23.322], [2.677, 9.415, 21.066], [1.248, 7.367, 17.54], [3.997, 4.06, 17.834], [3.445, 5.733, 15.795], [3.328, 2.846, 15.262], [5.91, 5.748, 14.623], [9.116, 3.717, 17.304], [2.553, 2.298, 17.561], [1.93, 1.602, 12.961], [1.369, 4.345, 17.16], [0.805, 6.031, 14.158], [3.092, 8.695, 15.217], [3.163, 0.597, 14.553], [1.953, 9.439, 11.065], [4.95, 4.072, 15.842], [1.637, 4.292, 15.055], [2.795, 5.544, 21.04], [9.796, 5.885, 12.645], [9.717, 0.942, 13.039], [9.268, 9.114, 15.879], [8.856, 0.377, 11.16], [1.047, 2.442, 19.316], [4.876, 7.646, 15.47], [8.655, 7.297, 16.722], [8.056, 9.225, 20.835], [8.98, 3.973, 20.28], [8.23, 1.494, 16.257], [1.532, 8.058, 13.927], [7.407, 3.717, 15.124], [1.122, 10.142, 14.896], [2.166, 9.331, 17.07], [1.607, 9.39, 19.326]]}, "notes_on_the_results": {"known_limit": "Where our DFT code holds a lanthanide's 4f shell in the core, it uses pslibrary's PAW files with an added f projector. That projector was set by agreement with VASP, so a repeat in VASP isn't wholly independent. "}, "run_times": ["melt and quench of 2 cells with the learned potential PET-MAD, 64 runs (174 atoms): 2,765 to 5,926 s each on 4 vCPUs (AMD EPYC, Intel Xeon).", "r²SCAN relaxation in our DFT code, 128 runs (174 atoms): 174 to 1,104 s each on 16 vCPUs (AMD EPYC, Intel Xeon).", "HSE06 single point in our DFT code, 4 runs (174 atoms): 585 to 1,023 s each on 16 vCPUs (AMD EPYC, Intel Xeon)."]}